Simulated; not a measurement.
{"film": "Al3Ti", "face": "Al₃Ti(110)", "precursor": "TiI4", "co_reactants": ["Al(C2H5)3"], "about": "A calculated cycle of thermal atomic layer deposition (ALD), in growth on one face of the film itself, so it says nothing of nucleation on another material. Its values are calculated, and use a measurement only where they say so. The precursor and the process may never have been tried, and volatility wasn't calculated. * marks an adsorbed species, (g) a gas and (s) a solid. Formulas show which atoms are joined, and no multiple bonds.", "caveat": "In rev-vdW-DF2's tests of this slab with Cl, CO and an adatom, a finer k-mesh than the energies' moved an energy of adsorption by up to 0.03 eV (1.9%), a wider cell (where the site was the same) by 0.007 eV (0.5%), and more held layers by 0.07 eV (4.5%), where the percentages are of those energies' mean size.", "series": ["Thermal ALD on Al₃Ti(110) with Al(C2H5)3, in which the metal's precursor changes", "Thermal ALD on Al₃Ti(110) from TiI4, in which the co-reactant changes", "Thermal ALD from TiI4 and Al(C2H5)3, in which the film or its face changes"], "conditions": "TiI4 at 10 Pa for 2 s, then Al(C2H5)3 at 100 Pa for 10 s, each followed by 5 s in vacuum. Single Al(C2H5)3 units are in equilibrium with larger molecules, which are taken to land as such units with no barrier.", "method": {"slab": "The slab was cut from the crystal at rev-vdW-DF2's lattice (a = 3.833, c = 8.610 Å), and is 8.1 Å thick, with its lowest 57% of atoms held and Al outermost. In rev-vdW-DF2 it had the lowest surface energy of 23 endings of 9 low-index faces that aren't polar, each in its smallest cell, at chemical potentials midway between those of the film's equilibria with its two neighbouring solids.", "dft": "Plane-wave PAW DFT in our DFT code. Each adsorbed fragment and each step was calculated alone on a slab about 11 to 14 Å wide. Learned potentials proposed poses and paths, and rev-vdW-DF2 gave the structures and the adsorbates' harmonic vibrations. r²SCAN+rVV10, optB88-vdW and RPBE are single points on those. optB88-vdW is close kin to rev-vdW-DF2, so their agreement shows little. RPBE has no dispersion, and can leave a molecule unbound on those structures, which acts as a false barrier to its landing, so its kinetics means little for bulky precursors.", "network": "The steps were listed by rule: the loss of each ligand, the scissions of small fragments, chosen transfers of H and of ligands, and the ways to volatile products. A step outside that list may be faster. A metal complex or silane that any of our cycles doses is taken only in the pose in which it lands, even where a step makes it on the face. Some have a form that is lower by 0.2 to about 2 eV, so such a step can be far too slow. No step here joins C* to C2*, which can matter. The co-reactant by itself runs on all this cycle's steps, which depend on the precursor's ligands, so its own deposit, and whether growth counts as self-limited, can differ greatly between cycles on one face.", "rates": "Harmonic transition-state theory, on the adsorbates' own modes less a saddle's lowest, with those under 50 cm⁻¹ raised to that, and ideal gases with their full entropy. There's no tunnelling, and equivalent paths count once. Diffusion and a molecule's landing in its adsorbed state are assumed to have no barrier. An atom joins or leaves a solid, with no barrier, as a bare adatom. On a flat face a lone one usually lies well above the solid, so the last ligand may leave more easily at a real step or island. A metal atom can also do so with one of the face's O, as at a kink, and in a further run with one halogen. Either can give etching, which may or may not be real. Where DFT's layers of a compound film's own elements, or of Al or Zn, gather into islands, atoms also pass straight between those and the solids, which can speed etching as well as growth, though a step's values are a lone adatom's. Other atoms first have to leave theirs.", "simulation": "Our own mean-field rate equations, with 15 sites a nm² and nothing fitted to measurements, ran from the clean face for up to 100 cycles. Residues can go on building up for thousands, so even a growth that isn't marked as still changing may later fall, or stop. By-products never return, one with a metal, Si or B but no C or H leaves no faster than its vapour pressure in that functional allows (where it isn't also a reactant, and the calculated solids and 100 Pa of O2 can make it up; RPBE's is often many powers of ten above the others', and can give false etching), and the face keeps its structure. In a cycle, residues stay on top and block the face, and a solid that their chemical potentials favour is only noted. The precursor was also run by itself, on the steps that all its cycles on this face share, and once more with its metal's carbides, nitrides, oxides and phosphides free to grow and one atomic layer of the film within reach. Any carbon of its own can also become graphite, with no barrier, in a third such run, and in no other. In those three its own O, and its N except on a nitride, are crowded as its other fragments are. No other solid has a surface of its own, so the model can miss the growth of an oxide that ends a real window. The cycles ended sooner only where they repeated exactly, or were very slow to integrate. Any others are marked as still changing if their deposit varied by over 5% plus 0.005 atoms a nm² in the last 30, unless they swing. A swing's mean can depend on the time steps. The metal and each calculated compound of the film's two elements can grow, with no barrier to nucleation or to mixing, though a bare metal atom reaches a compound only through its pure solid, and one atomic layer of the earlier film can react in each cycle, or in the whole of a reactant's run by itself. Many windows rest on that depth. Bare foreign adatoms that are under 1e-20 a site name no solid, unless the face also holds islands of them, or bare carbon chains. A gas whose solids weren't calculated is assumed to have another halide's vapour pressure: TiI3 takes TiBr3's. In rev-vdW-DF2 at 300 °C, 37 pairs of one metal's like chlorides, bromides and iodides, of which at least one was under 100 Pa, differed by a mean 0.8 powers of ten (6% of the free energy of vaporisation), and Mo's and Rh's fluorides by up to 4.", "crowding": "A fragment's binding weakens as in DFT's layers of it, or of one with the same two or more atoms other than H, and steeply beyond the densest, which a small cell can make too sharp for a large ligand. Any other, and NH3, is raised by the layer's spreading pressure times its van der Waals footprint, and if it's volatile by at most its binding. Any attraction in DFT's layers is left out, unless single atoms gather into islands. A gas with a calculated vapour pressure counts as volatile above 1e-4 Pa, a sharp switch that can itself start or stop the growth. Only this cycle's own layers lend their curves, so another cycle on this face may crowd the same fragment differently. A molecule that may lie on top of the layer takes almost no room, so one that evaporates slowly can pile up past a layer. A metal complex's saddle is raised as its reactants are, and any other by the mean of its two sides. There are no hydrogen bonds between unlike species, so NH3 and H2O are hindered too much. In 5678 of our rev-vdW-DF2 calculations of a fragment or a saddle in a layer of another, made after this rule was chosen, the mean rise was 0.52 eV, and 0.80 eV by this rule, whose mean error was 0.50 eV (77% of the rises' mean size). 40% of those layers were of O, CO, Cl or F, and 75% on pure metals. A full layer can jam, since a step's products need their whole size in it, which can give a false lack of growth. Growth can be very sensitive to those sizes: making one residue 7% smaller cut one cycle's a hundredfold, and giving fragments that differ only in H their own sizes, in place of one, moved some onsets by over 200 K, in several functionals alike. The model also assumes that H crowds only H, that bare metal atoms crowd only each other, that a co-reactant's own O, N, halogen, Si, B, Al or Zn species crowd only each other (but for O beside a halide or oxide precursor), and that all the rest crowd each other. In DFT's layers those groups do crowd each other. The assumption stands in for a real layer's defects and for reactions on top of it, so the groups' amounts can add up to more than a real face holds. One further run has a single group."}, "checks_against_measurements": ["This model missed our pass mark against published processes (70% of each outcome right, and temperatures within 50 K, better than guessing their median and 75% in order). So did an earlier version, whose cases guided its changes. It ran at its own doses, on flat faces, and is fitted to no case, but wasn't built blind to any. Growth counted, self-limited or not, at any temperature that the paper tried, unless one foreign solid stayed favoured. The figures are rev-vdW-DF2's. Its new cases are too few for a pass. Of 6 processes that grew the metal, it grew it in 3, but all of those are just old cases with one more dose. In 6 that grew an oxide or a nitride, it grew no metal, but nothing else either. For 7 precursors, its temperatures of decomposition were a mean 219 K from the published ones (42% of the absolute temperature; +162 K with its sign), or 120 K (23%; +40 K) if their carbon can become graphite, against 85 K for guessing their median. Many of the published ones are only upper bounds, and one is disputed. On the old cases, which are no test of the changes, it grew the metal in 19 of the 24 that did (RPBE in 4, and rev-vdW-DF2 in 2 if every adsorbate crowds every other), and wrongly in 3 of the 11 that didn't. It was off by 78 K (16%; +58 K) in 18 lowest reported temperatures of growth, against 47 K for guessing, and by 267 K (50%; +255 K) in 8 of decomposition, or 126 K (24%; +37 K) with graphite, against 86 K. Temperatures outside 50 to 650 °C count as those ends, and without graphite 9 of the 15 precursors didn't decompose below 650 °C. Most of the processes that grew the metal burn the ligands of Ru, Rh or Ir, and none confirms the model's growth from a chloride, or of a silicide or an aluminide.", "Against the tabulated enthalpies of 26 whole reactions of 12 precursors (halides, carbonyls and RuO₄), for each molecule of precursor, the mean absolute error was 1.57 eV (47% of the mean size) in rev-vdW-DF2, 1.59 (47%) in r²SCAN+rVV10, 1.94 (57%) in optB88-vdW and 1.76 (52%) in RPBE. Every one was too far uphill in every method, so the methods' spread doesn't show this error. VASP repeated three of them in all but RPBE, and was a further 0.05 to 0.36 eV uphill (2% to 13% of the error). In rev-vdW-DF2, 93 differences between them of over 0.3 eV (5.1 on average) were 15% off, and 95% had the right sign. So rev-vdW-DF2 missed our pass mark (0.5 eV and 15%). For 3 that burn two precursors' ligands, the mean absolute error was 5.53 eV (8.9% of the mean size) in rev-vdW-DF2, 4.46 (7.1%) in r²SCAN+rVV10, 5.67 (9.1%) in optB88-vdW and 4.88 (7.8%) in RPBE. So rev-vdW-DF2 missed our pass mark (the same).", "Against 15 barriers of small molecules on Ru, Rh, Ir and NiAl, derived from measurements (three are those of functionals that match molecular beams, one of them RPBE), the mean absolute error was 0.41 eV (46% of the mean size) in rev-vdW-DF2, 0.50 (55%) in r²SCAN+rVV10, 0.35 (39%) in optB88-vdW and 0.16 (18%) in RPBE. On average rev-vdW-DF2 put the 7 from the gas 0.56 eV (77%) too low, the 5 splittings on the surface 0.29 eV (31%) too low and the 3 recombinations 0.28 eV (22%) too high. In rev-vdW-DF2, 29 differences between them of over 0.2 eV (0.87 on average) were 58% off, and 86% had the right sign. So rev-vdW-DF2 missed our pass mark (0.2 eV and 25%, with differences under 50% off and 85% right in sign). RPBE met it. Trends between faces are barely tested. No measured case had a halogen, a precursor or a large ligand, or was on Mo or a silicide.", "Against 9 binding energies of H, O and small molecules on Ru, Rh and Ir, derived from measurements, the mean absolute error was 0.33 eV (29% of the mean size) in rev-vdW-DF2, 0.49 (43%) in r²SCAN+rVV10, 0.33 (29%) in optB88-vdW and 0.29 (25%) in RPBE. In rev-vdW-DF2, all of them were too strong. RPBE's error is mostly that of NH₃ and two alkanes, which it binds too weakly or not at all. In rev-vdW-DF2, 7 differences between them of over 0.2 eV (0.61 on average) were 25% off, and 100% had the right sign. So rev-vdW-DF2 missed our pass mark (0.2 eV and 25%, with differences under 50% off and 85% right in sign). Trends between faces are barely tested. No measured case had a halogen, a precursor or a large ligand, or was on Mo or a compound."], "this_network": {"fragments": 39, "steps": {"with a saddle": 52, "with no saddle on their lowest proposed path": 3, "with an estimated top": 5, "dropped, since a fragment of theirs falls apart by itself": 1}, "layers": 10}, "how_steps_are_given": "Each functional's list is the reaction energy and the barrier (electronic, in eV), and log10 of the rate constant per second at 200, 300 and 400 °C. All are for the bare face, and count from reactants that lie apart, so crowding changes them. A rate is the constant times each reactant's coverage, and a landing's is for one site at its dose's pressure. The bonds and the prefactor are rev-vdW-DF2's, and the prefactor goes with the electronic barrier at 300 °C. The lists of fastest steps rank only scissions, chosen transfers and desorption, and not additions or most other reverse steps, which may be faster.", "cycle": {"simulation": "rev-vdW-DF2's at 275 °C", "outcome": "self-limited growth, off the film's composition, with solid TiC favoured", "its last cycle's balance for each Ti atom, to two figures, without traces but with side reactions, which an endless supply of gas can make huge": "12 Al(C2H5)3(g) + 8 TiI4(g) → 0.07 TiAl2(s) + 0.93 TiAl(s) + 10 Al(C2H5)2I(g) + 0.25 Al(C2H5)I2(g) + 7 TiI3(g) + 1.6 C2H4(g) + 13 C2H2(g) + 20 H2(g)", "route": "One closed route along that cycle's net flows, for one unit of TiAl. Others run beside it, so its net reaction needn't be the balance.", "net": {"reaction": "5 Al(C2H5)3(g) + TiI4(g) → TiAl(s) + 4 Al(C2H5)2I(g) + 7 C2H2(g) + 21/2 H2(g)", "electronic energy, and free energy at 200, 300 and 400 °C with each gas at 1 bar, in eV": {"rev-vdW-DF2": [20.48, 8.36, 6.36, 4.34], "r²SCAN+rVV10": [22.21, 10.09, 8.09, 6.07], "optB88-vdW": [20.4, 8.28, 6.27, 4.25], "RPBE": [19.43, 7.32, 5.31, 3.29]}, "agreement": "The functionals agree on the sign at 300 °C, where they differ by up to 2.78 eV, or 43% of its mean size.", "by_other_methods": {"about": "Enthalpy at 298 K, partly from measurement. The gases and the solid's free atoms are in each method, in Gaussians, with rev-vdW-DF2's vibrations. The atoms condense by their elements' measured enthalpies of sublimation (CRC Handbook, 2000), and a compound forms from its elements in rev-vdW-DF2. It has no spin–orbit coupling, whose lowering of a heavy atom would put deposition further downhill. No rate or simulation uses it. Against the tabulated enthalpies of 12 reductions of gaseous halides and oxides by H₂, the mean absolute error was 0.46 eV (20% of the mean size) in ωB97M-V, 0.55 (23%) in ωB97M(2) and 0.35 (15%) in CCSD(T). So ωB97M-V missed our pass mark (0.5 eV and 15%). On the 26 reactions by which the slabs' methods were checked, the mean absolute error was 0.72 eV (21% of the mean size) in ωB97M-V, 0.85 (25%) in ωB97M(2) and 0.32 (9.4%) in CCSD(T). On the 3 that burn ligands, the mean absolute error was 1.68 eV (2.7% of the mean size) in ωB97M-V, 1.68 (2.7%) in ωB97M(2) and 0.32 (2.1%) in CCSD(T) (on the 1 that gave a value). No scored case had Rh or Ir.", "enthalpy_at_25_°C_eV": {"CCSD(T)": 16.89, "ωB97M-V": 17.11, "ωB97M(2)": 17.71}}}, "doses": [{"dose": "TiI4", "sum": "5/2 TiAl(s) + TiI4(g) → 7/6 Ti3Al(s) + 4/3 AlI3*", "steps": [{"step": "TiI4(g) → TiI4*", "rev-vdW-DF2": [-2.44, 0.0, 3.5, 3.5, 3.5], "r²SCAN+rVV10": [-2.67, 0.0, 3.5, 3.5, 3.5], "optB88-vdW": [-2.42, 0.0, 3.5, 3.5, 3.5], "RPBE": [-1.05, 0.0, 3.5, 3.5, 3.5]}, {"step": "TiI4* → TiI3* + I*", "rev-vdW-DF2": [-0.1, 0.09, 11.6, 11.8, 11.9], "r²SCAN+rVV10": [-0.06, 0.04, 12.2, 12.2, 12.3], "optB88-vdW": [-0.08, 0.08, 11.7, 11.9, 12.0], "RPBE": [-0.22, 0.05, 12.1, 12.1, 12.2], "bonds_at_the_saddle": "Ti–I 3.66 Å", "log10_prefactor": 12.6}, {"step": "TiI3* → TiI2* + I*", "rev-vdW-DF2": [0.16, 0.33, 8.6, 9.2, 9.7], "r²SCAN+rVV10": [0.1, 0.3, 8.9, 9.5, 9.9], "optB88-vdW": [0.13, 0.27, 9.2, 9.7, 10.1], "RPBE": [0.01, 0.21, 9.9, 10.3, 10.6], "bonds_at_the_saddle": "Ti–I 4.68 Å", "log10_prefactor": 12.2}, {"step": "TiI2* → TiI* + I*", "rev-vdW-DF2": [0.56, 0.68, 5.0, 6.2, 7.1], "r²SCAN+rVV10": [0.5, 0.68, 4.9, 6.2, 7.1], "optB88-vdW": [0.55, 0.65, 5.3, 6.5, 7.3], "RPBE": [0.33, 0.6, 5.9, 7.0, 7.8], "bonds_at_the_saddle": "Ti–I 4.71 Å", "log10_prefactor": 12.2}, {"step": "TiI* → Ti* + I*", "rev-vdW-DF2": [0.76, 0.85, 3.4, 4.9, 6.0], "r²SCAN+rVV10": [0.86, 0.98, 2.0, 3.8, 5.0], "optB88-vdW": [0.76, 0.83, 3.5, 5.1, 6.1], "RPBE": [0.89, 0.95, 2.2, 4.0, 5.2], "bonds_at_the_saddle": "Ti–I 4.96 Å", "log10_prefactor": 12.4}, {"step": "Ti* → Ti(s)", "reaction_energy_eV": {"rev-vdW-DF2": -0.8, "r²SCAN+rVV10": -0.58, "optB88-vdW": -0.79, "RPBE": -0.67}}, {"step": "3/2 TiAl(s) → 1/2 Ti3Al(s) + Al*", "times": "5/3", "reaction_energy_eV": {"rev-vdW-DF2": 0.7, "r²SCAN+rVV10": 0.82, "optB88-vdW": 0.68, "RPBE": 0.68}}, {"step": "1/2 Ti(s) + Al* → 1/2 TiAl2(s)", "times": "2", "reaction_energy_eV": {"rev-vdW-DF2": -0.69, "r²SCAN+rVV10": -0.79, "optB88-vdW": -0.66, "RPBE": -0.66}}, {"step": "3/5 TiAl2(s) → 1/5 Ti3Al(s) + Al*", "times": "5/3", "reaction_energy_eV": {"rev-vdW-DF2": 0.59, "r²SCAN+rVV10": 0.69, "optB88-vdW": 0.57, "RPBE": 0.57}}, {"step": "Al* + I* → AlI*", "times": "4/3", "rev-vdW-DF2": [-0.14, 0.38, 8.3, 9.0, 9.5], "r²SCAN+rVV10": [-0.19, 0.43, 7.7, 8.5, 9.1], "optB88-vdW": [-0.15, 0.38, 8.3, 9.0, 9.5], "RPBE": [-0.2, 0.37, 8.4, 9.0, 9.5], "bonds_at_the_saddle": "Al–I 3.02 Å", "log10_prefactor": 12.3}, {"step": "AlI* + I* → AlI2*", "times": "4/3", "rev-vdW-DF2": [-0.3, 0.0, 12.8, 12.7, 12.6], "r²SCAN+rVV10": [-0.29, 0.0, 12.5, 12.5, 12.5], "optB88-vdW": [-0.29, 0.0, 12.7, 12.6, 12.6], "RPBE": [-0.2, 0.04, 11.9, 11.9, 12.0], "bonds_at_the_saddle": "Al–I 3.38 Å", "log10_prefactor": 12.7}, {"step": "AlI2* + I* → AlI3*", "times": "4/3", "rev-vdW-DF2": [0.03, 0.03, 11.8, 11.9, 12.0], "r²SCAN+rVV10": [0.06, 0.07, 11.5, 11.6, 11.7], "optB88-vdW": [0.04, 0.05, 11.7, 11.8, 11.9], "RPBE": [0.14, 0.15, 10.6, 10.9, 11.1], "bonds_at_the_saddle": "Al–I 3.01 Å", "log10_prefactor": 12.2}]}, {"dose": "Al(C2H5)3", "sum": "7/6 Ti3Al(s) + 5 Al(C2H5)3(g) + 4/3 AlI3* → 7/2 TiAl(s) + 4 Al(C2H5)2I(g) + 7 C2H2(g) + 21/2 H2(g)", "steps": [{"step": "Al(C2H5)3(g) → Al(C2H5)* + 2 C2H5*", "times": "5", "note": "No minimum was found for Al(C2H5)3*, whose pieces stand for it.", "rev-vdW-DF2": [-1.29, 0.0, 4.9, 4.8, 4.8], "r²SCAN+rVV10": [-1.32, 0.0, 4.9, 4.8, 4.8], "optB88-vdW": [-1.29, 0.0, 4.9, 4.8, 4.8], "RPBE": [-0.41, 0.0, 4.8, 4.3, 3.9]}, {"step": "AlI3* → AlI2* + I*", "times": "4/3", "rev-vdW-DF2": [-0.03, 0.01, 12.2, 12.2, 12.2], "r²SCAN+rVV10": [-0.06, 0.0, 12.2, 12.2, 12.2], "optB88-vdW": [-0.04, 0.0, 12.2, 12.2, 12.2], "RPBE": [-0.14, 0.0, 12.2, 12.2, 12.2], "bonds_at_the_saddle": "Al–I 3.01 Å", "log10_prefactor": 12.3}, {"step": "Al(C2H5)* → Al* + C2H5*", "times": "7/3", "rev-vdW-DF2": [0.48, 1.06, 1.4, 3.3, 4.7], "r²SCAN+rVV10": [0.59, 1.08, 1.2, 3.1, 4.5], "optB88-vdW": [0.45, 1.06, 1.3, 3.3, 4.6], "RPBE": [0.52, 1.23, -0.4, 1.8, 3.4], "bonds_at_the_saddle": "Al–C 2.48 Å", "log10_prefactor": 12.6}, {"step": "AlI2* + C2H5* → Al(C2H5)I2*", "times": "4/3", "rev-vdW-DF2": [-0.21, 0.11, 10.8, 11.0, 11.1], "r²SCAN+rVV10": [-0.25, 0.06, 11.4, 11.5, 11.6], "optB88-vdW": [-0.21, 0.15, 10.5, 10.7, 10.9], "RPBE": [-0.06, 0.33, 8.5, 9.1, 9.5], "bonds_at_the_saddle": "Al–C 2.14 Å", "log10_prefactor": 12.0}, {"step": "Al(C2H5)I2* → Al(C2H5)I* + I*", "times": "4/3", "rev-vdW-DF2": [0.03, 0.04, 11.8, 11.9, 12.0], "r²SCAN+rVV10": [0.01, 0.03, 12.0, 12.0, 12.1], "optB88-vdW": [0.04, 0.05, 11.8, 11.9, 11.9], "RPBE": [-0.12, 0.0, 12.4, 12.4, 12.4], "bonds_at_the_saddle": "Al–I 3.31 Å", "log10_prefactor": 12.3}, {"step": "Al(C2H5)* + I* → Al(C2H5)I*", "times": "8/3", "rev-vdW-DF2": [-0.14, 0.0, 12.8, 12.6, 12.5], "r²SCAN+rVV10": [-0.13, 0.0, 12.6, 12.4, 12.3], "optB88-vdW": [-0.15, 0.0, 12.8, 12.6, 12.5], "RPBE": [-0.05, 0.0, 11.9, 11.9, 11.9], "bonds_at_the_saddle": "Al–I 3.22 Å", "log10_prefactor": 12.6}, {"step": "Al(C2H5)I* + C2H5* → Al(C2H5)2I*", "times": "4", "note": "Its lowest proposed path had no saddle. Any further barrier is the height of a pose on that path over the lowest one. In DFT further bonds parted beyond its top.", "rev-vdW-DF2": [0.24, 0.24, 9.9, 10.4, 10.8], "r²SCAN+rVV10": [0.25, 0.25, 9.8, 10.4, 10.7], "optB88-vdW": [0.23, 0.23, 10.0, 10.5, 10.9], "RPBE": [0.38, 0.38, 8.4, 9.2, 9.8], "log10_prefactor": 12.5}, {"step": "Al(C2H5)2I* → Al(C2H5)2I(g)", "times": "4", "rev-vdW-DF2": [1.39, 1.39, 3.5, 6.0, 7.7], "r²SCAN+rVV10": [1.44, 1.44, 3.0, 5.6, 7.3], "optB88-vdW": [1.4, 1.4, 3.4, 5.9, 7.6], "RPBE": [0.3, 0.3, 13.0, 13.1, 13.1], "log10_prefactor": 18.2}, {"step": "C2H5* → CH3CH* + H*", "times": "7", "rev-vdW-DF2": [0.23, 1.03, 3.0, 4.6, 5.7], "r²SCAN+rVV10": [0.23, 1.01, 3.2, 4.7, 5.9], "optB88-vdW": [0.26, 1.13, 1.9, 3.7, 5.0], "RPBE": [0.58, 1.39, -0.8, 1.5, 3.1], "bonds_at_the_saddle": "C–H 1.70 Å", "log10_prefactor": 13.6}, {"step": "CH3CH* → CH3C* + H*", "times": "7", "rev-vdW-DF2": [0.18, 0.48, 9.2, 9.9, 10.4], "r²SCAN+rVV10": [0.22, 0.53, 8.7, 9.5, 10.1], "optB88-vdW": [0.17, 0.52, 8.8, 9.5, 10.1], "RPBE": [0.35, 0.61, 7.8, 8.7, 9.4], "bonds_at_the_saddle": "C–H 1.64 Å", "log10_prefactor": 14.1}, {"step": "CH3C* → CH2C* + H*", "times": "7", "rev-vdW-DF2": [0.25, 0.68, 6.7, 7.7, 8.5], "r²SCAN+rVV10": [0.25, 0.67, 6.8, 7.8, 8.5], "optB88-vdW": [0.28, 0.7, 6.5, 7.6, 8.3], "RPBE": [0.44, 0.85, 4.9, 6.2, 7.2], "bonds_at_the_saddle": "C–H 1.66 Å", "log10_prefactor": 13.7}, {"step": "CH2C* → CHC* + H*", "times": "7", "rev-vdW-DF2": [0.49, 1.21, 1.7, 3.7, 5.1], "r²SCAN+rVV10": [0.5, 1.26, 1.2, 3.3, 4.8], "optB88-vdW": [0.52, 1.23, 1.6, 3.6, 5.0], "RPBE": [0.69, 1.3, 0.9, 3.0, 4.5], "bonds_at_the_saddle": "C–H 1.82 Å", "log10_prefactor": 14.4}, {"step": "1/2 Ti3Al(s) + Al* → 3/2 TiAl(s)", "times": "7/3", "reaction_energy_eV": {"rev-vdW-DF2": -0.7, "r²SCAN+rVV10": -0.82, "optB88-vdW": -0.68, "RPBE": -0.68}}, {"step": "CHC* + H* → C2H2*", "times": "7", "rev-vdW-DF2": [-0.56, 0.48, 8.7, 9.6, 10.2], "r²SCAN+rVV10": [-0.61, 0.45, 9.0, 9.8, 10.4], "optB88-vdW": [-0.54, 0.51, 8.4, 9.3, 10.0], "RPBE": [-0.65, 0.31, 10.6, 11.1, 11.5], "bonds_at_the_saddle": "C–H 1.72 Å", "log10_prefactor": 13.8}, {"step": "C2H2* → C2H2(g)", "times": "7", "rev-vdW-DF2": [2.27, 2.27, -6.8, -2.7, 0.2], "r²SCAN+rVV10": [2.4, 2.4, -8.2, -3.8, -0.7], "optB88-vdW": [2.22, 2.22, -6.2, -2.2, 0.6], "RPBE": [1.49, 1.49, 1.6, 4.2, 6.1], "log10_prefactor": 17.3}, {"step": "2 H* → H2*", "times": "21/2", "note": "Its top is the highest of several saddles.", "rev-vdW-DF2": [0.25, 0.7, 6.2, 7.6, 8.6], "r²SCAN+rVV10": [0.32, 0.78, 5.4, 7.0, 8.1], "optB88-vdW": [0.21, 0.68, 6.4, 7.8, 8.8], "RPBE": [-0.02, 0.54, 7.9, 9.1, 9.9], "bonds_at_the_saddle": "H–H 0.78 Å", "log10_prefactor": 13.8}, {"step": "H2* → H2(g)", "times": "21/2", "rev-vdW-DF2": [0.05, 0.05, 11.3, 11.2, 11.1], "r²SCAN+rVV10": [0.05, 0.05, 11.3, 11.2, 11.2], "optB88-vdW": [0.06, 0.06, 11.1, 11.1, 11.0], "RPBE": [-0.01, 0.0, 11.9, 11.8, 11.6], "log10_prefactor": 11.7}]}]}, "competing_reactions": {"fastest_steps_of_each_reactant_and_ligand": {"TiI4*": [{"step": "TiI4* → TiI3* + I*", "values": "as above"}, {"step": "TiI4* + Al* → TiI3* + AlI*", "rev-vdW-DF2": [-0.24, 0.29, 9.8, 10.3, 10.7], "r²SCAN+rVV10": [-0.25, 0.36, 9.0, 9.7, 10.2], "optB88-vdW": [-0.23, 0.28, 9.9, 10.4, 10.8], "RPBE": [-0.42, 0.29, 9.7, 10.3, 10.7], "bonds_at_the_saddle": "Ti–I 4.49 Å, I–Al 3.20 Å", "log10_prefactor": 12.9}, {"step": "Al(C2H5)2* + TiI4* → Al(C2H5)2I* + TiI3*", "note": "Its top is the highest of several saddles.", "rev-vdW-DF2": [0.03, 0.21, 9.8, 10.2, 10.4], "r²SCAN+rVV10": [0.1, 0.2, 9.9, 10.2, 10.5], "optB88-vdW": [0.04, 0.19, 10.0, 10.3, 10.6], "RPBE": [0.03, 0.44, 7.4, 8.2, 8.7], "bonds_at_the_saddle": "Ti–I 3.96 Å, Al–I 2.94 Å", "log10_prefactor": 12.0}, {"step": "TiI4* → TiI4(g)", "rev-vdW-DF2": [2.44, 2.44, -7.6, -3.3, -0.3], "r²SCAN+rVV10": [2.67, 2.67, -10.1, -5.3, -2.0], "optB88-vdW": [2.42, 2.42, -7.4, -3.1, -0.1], "RPBE": [1.05, 1.05, 7.1, 8.9, 10.1], "log10_prefactor": 18.1}], "C2H5*": [{"step": "C2H5* → CH3CH* + H*", "values": "as above"}, {"step": "C2H5* → C2H4* + H*", "rev-vdW-DF2": [0.53, 1.28, 0.5, 2.6, 4.1], "r²SCAN+rVV10": [0.55, 1.33, -0.1, 2.1, 3.7], "optB88-vdW": [0.56, 1.34, -0.2, 2.0, 3.6], "RPBE": [0.93, 1.48, -1.6, 0.9, 2.7], "bonds_at_the_saddle": "C–H 1.63 Å", "log10_prefactor": 13.9}, {"step": "C2H5* → CH2* + CH3*", "rev-vdW-DF2": [0.15, 1.63, -3.5, -0.7, 1.4], "r²SCAN+rVV10": [0.12, 1.63, -3.5, -0.6, 1.4], "optB88-vdW": [0.11, 1.68, -4.1, -1.1, 1.0], "RPBE": [0.33, 1.9, -6.3, -3.0, -0.6], "bonds_at_the_saddle": "C–C 2.20 Å", "log10_prefactor": 13.7}]}, "the_precursor_alone": {"about": "One dose and purge of the precursor on the clean face at 400 °C, in rev-vdW-DF2's simulation.", "gases_given_off_less_taken_up_per_nm2": {"TiI3(g)": 46, "TiI4(g)": -43, "AlI3(g)": 10, "AlI(g)": 0.3}, "left_on_each_nm2": {"I*": 1.8, "TiI3*": 0.4, "AlI2*": 0.39, "TiI2*": 0.23}, "one_of_its_routes": "1/12 Al3Ti(s) + TiI4(g) → 1/4 AlI3(g) + 13/12 TiI3(g)", "steps": [{"step": "TiI4(g) → TiI4*", "values": "as above"}, {"step": "TiI4* → TiI3* + I*", "values": "as above"}, {"step": "TiI3* → TiI3(g)", "times": "13/12", "rev-vdW-DF2": [3.04, 3.04, -13.8, -8.3, -4.5], "r²SCAN+rVV10": [3.02, 3.02, -13.5, -8.1, -4.3], "optB88-vdW": [2.97, 2.97, -13.0, -7.7, -3.9], "RPBE": [1.77, 1.77, -0.2, 2.9, 5.0], "log10_prefactor": 18.5}, {"step": "1/3 Al3Ti(s) → 1/3 Ti(s) + Al*", "times": "1/4", "reaction_energy_eV": {"rev-vdW-DF2": 0.56, "r²SCAN+rVV10": 0.66, "optB88-vdW": 0.54, "RPBE": 0.55}}, {"step": "Ti(s) → Ti*", "times": "1/12", "reaction_energy_eV": {"rev-vdW-DF2": 0.8, "r²SCAN+rVV10": 0.58, "optB88-vdW": 0.79, "RPBE": 0.67}}, {"step": "Al* + I* → AlI*", "times": "1/4", "values": "as above"}, {"step": "AlI* + I* → AlI2*", "times": "1/4", "values": "as above"}, {"step": "AlI2* + I* → AlI3*", "times": "1/4", "values": "as above"}, {"step": "AlI3* → AlI3(g)", "times": "1/4", "rev-vdW-DF2": [2.43, 2.43, -8.1, -3.8, -0.8], "r²SCAN+rVV10": [2.47, 2.47, -8.6, -4.2, -1.1], "optB88-vdW": [2.38, 2.38, -7.5, -3.3, -0.4], "RPBE": [1.36, 1.36, 3.3, 5.7, 7.3], "log10_prefactor": 17.6}, {"step": "Ti* + I* → TiI*", "times": "1/12", "rev-vdW-DF2": [-0.76, 0.09, 11.2, 11.4, 11.5], "r²SCAN+rVV10": [-0.86, 0.12, 10.9, 11.1, 11.3], "optB88-vdW": [-0.76, 0.07, 11.5, 11.6, 11.7], "RPBE": [-0.89, 0.06, 11.5, 11.6, 11.7], "bonds_at_the_saddle": "Ti–I 4.96 Å", "log10_prefactor": 12.2}, {"step": "TiI* + I* → TiI2*", "times": "1/12", "rev-vdW-DF2": [-0.56, 0.12, 11.0, 11.2, 11.4], "r²SCAN+rVV10": [-0.5, 0.18, 10.3, 10.7, 10.9], "optB88-vdW": [-0.55, 0.1, 11.3, 11.4, 11.6], "RPBE": [-0.33, 0.27, 9.5, 10.0, 10.3], "bonds_at_the_saddle": "Ti–I 4.71 Å", "log10_prefactor": 12.3}, {"step": "TiI2* + I* → TiI3*", "times": "1/12", "rev-vdW-DF2": [-0.16, 0.17, 10.3, 10.6, 10.9], "r²SCAN+rVV10": [-0.1, 0.2, 10.0, 10.4, 10.6], "optB88-vdW": [-0.13, 0.14, 10.6, 10.9, 11.1], "RPBE": [-0.01, 0.21, 9.9, 10.3, 10.6], "bonds_at_the_saddle": "Ti–I 4.68 Å", "log10_prefactor": 12.1}]}, "by_thermodynamics": {"about": "Each reactant's most favourable overall reaction by itself or with the film, whatever its rate, among the calculated solids and this network's gases, by rev-vdW-DF2's free energy at 300 °C.", "TiI4": "none", "Al(C2H5)3": {"reaction": "6 Al3Ti(s) + Al(C2H5)3(g) → 6 TiC(s) + 19 Al(s) + 15/2 H2(g)", "electronic energy, and free energy at 200, 300 and 400 °C with each gas at 1 bar, in eV": {"rev-vdW-DF2": [-0.01, -5.24, -5.99, -6.75], "r²SCAN+rVV10": [0.39, -4.83, -5.59, -6.35], "optB88-vdW": [0.03, -5.2, -5.95, -6.71], "RPBE": [2.51, -2.72, -3.47, -4.23]}, "agreement": "The functionals agree on the sign at 300 °C, where they differ by up to 2.52 eV, or 48% of its mean size."}}, "decomposition_in_the_gas": {"method": "Single points in Gaussian bases in our DFT code, on PBE0-D3(BJ) structures, for the single steps that a search with the learned potential OrbMol-v2 found likeliest. Saddles have transition-state theory's rates, and bonds that break without one a ceiling, from rejoining at every collision. The rates are for 10 Pa of the vapour in 100 Pa of N2, and are forward ones alone, so less is lost where the products rejoin. Surfaces, chains and routes of several steps aren't counted, and can be far faster. Against 5 measured rates of silanes' and aluminium alkyls' eliminations at high pressure, the rates were off by a mean factor of 18.1 in ωB97M-V, 19.8 in PBE0-D3(BJ) and 86.0 in r²SCAN-D4. As free-energy barriers, in ωB97M-V, 8 differences between them of over 0.2 eV (0.68 on average) were 29% off, and 100% had the right sign. So ωB97M-V missed our pass mark (tenfold, with differences under 50% off and 85% right in sign). No transition metal's rate was checked, nor the slowing at low pressure. These rates aren't in the simulation.", "TiI4": {"fastest_at_400_°C": "TiI4 → TiI3 + I", "doubts": ["Some of these results are doubtful; see the notes after them."], "log10 of a ceiling on the calculated channels' forward rate per second at 200, 300 and 400 °C": {"ωB97M-V": [-5.8, -2.7, -0.6], "PBE0-D3(BJ)": [-9.5, -5.7, -3.1], "r²SCAN-D4": [-12.3, -7.9, -4.9], "ωB97M(2)": [-12.8, -8.3, -5.2], "CCSD(T)": [-11.4, -7.2, -4.3]}, "notes_on_the_results": {"doubts": ["ωB97M-V's energy of TiI4 → TiI3 + I is 59 kJ/mol below CCSD(T)'s 280 (both electronic), so the main value is unsure."]}}, "Al(C2H5)3": {"fastest_at_400_°C": "Al(C2H5)3 → AlH(C2H5)2 + C2H4", "log10 of the calculated channels' forward rate per second at 200, 300 and 400 °C": {"ωB97M-V": [-1.5, 1.0, 2.8], "PBE0-D3(BJ)": [-0.8, 1.6, 3.3], "r²SCAN-D4": [0.5, 2.6, 4.2], "ωB97M(2)": [-2.0, 0.6, 2.4], "CCSD(T)": [-1.8, 0.8, 2.6]}}}}, "simulated_growth": {"about": "Simulated every 25 °C. Growth is the metal's atoms a nm² in the last cycle, and counts from 0.15. It's unlimited, as in chemical vapour deposition, if it's over 30 or if a dose of the precursor by itself still deposits over a quarter as much after 200 to 1,900 s of it, on the shared steps, which lack any traps or routes that this cycle's add. That deposit may then still be changing, by tenfold or more. What one reactant deposits otherwise is named at about that share, and etching is a net loss of the metal. Such rates assume an endless supply of gas. Self-limited growth needn't be saturated, since the cycle may clear the residues that stop a reactant by itself. A window is where growth is self-limited, the metal's share of the deposit is within 9 at.% of the film's, the precursor doesn't go on depositing with its residues, and no foreign solid is named. One is named only if it's favoured at the end of every dose (in unlimited growth, of the precursor's), among the elements and the incomplete set of compounds, nearly all binary, that were calculated. The face also has to hold over one atom a nm² of each of its foreign elements, even if only in whole ligands, so a solid may be favoured within a window too. Of several, the one that gains most for each of its atoms is named, though another may be more stable. Where the cycles swing, and no solid passes that test in all of them, one that passes it in over half of them is named. All four functionals put every checked deposition from a halide, a carbonyl or RuO4 too far uphill, by about half of its enthalpy's mean size, so a lack of growth, or etching, may be false even where they agree.", "doubt": "TiI3 (which is assumed to be as volatile as TiBr3) leaves as fast as its vapour pressure in the model allows at 200 to 275 °C in r²SCAN+rVV10; 200 to 225 °C in optB88-vdW. That rate is an upper bound, and the pressure can be several powers of ten off, so any etching, onset or end of growth there is unsure. At 100 to 125 °C in RPBE the cycles don't settle, but swing, and their mean is given. Such swings need the model's uniform layer, and may not be real. In rev-vdW-DF2 at 325 to 400 °C a dose converts or removes nearly all of the main solid in the one layer within reach, so with a deeper reach it might go on. Near or below the simulated amounts of C*, DFT's layers rebuild the face or react, so their saturation is unsure, and a real face may go on reacting.", "rev-vdW-DF2": {"outcomes": {"50 to 225 °C": "no growth of Al3Ti, with solid TiC favoured", "250 to 300 °C": "self-limited growth, off the film's composition, with solid TiC favoured", "325 to 350 °C": "growth, with solid TiC favoured; a dose converts or removes nearly all of the main solid within reach, so the amounts may depend on that assumed depth; the co-reactant by itself, from the clean face, goes on depositing its own metal", "375 °C": "growth, with solid C favoured; a dose converts or removes nearly all of the main solid within reach, so the amounts may depend on that assumed depth; the co-reactant by itself, from the clean face, goes on depositing its own metal", "400 °C": "no growth of Al3Ti, with solid C favoured; a dose converts or removes nearly all of the main solid within reach, so the amounts may depend on that assumed depth; the co-reactant by itself, from the clean face, goes on depositing its own metal", "425 °C": "etching, with solid C favoured; a dose converts or removes nearly all of the main solid within reach, so the amounts may depend on that assumed depth; the co-reactant by itself, from the clean face, goes on depositing its own metal", "450 to 525 °C": "the cycles deposit an excess of the co-reactant's metal, with solid C favoured; a dose converts or removes nearly all of the main solid within reach, so the amounts may depend on that assumed depth; the co-reactant by itself, from the clean face, goes on depositing its own metal", "550 °C": "the cycles deposit an excess of the co-reactant's metal, with solid C favoured; the co-reactant by itself, from the clean face, goes on depositing its own metal", "575 to 600 °C": "the cycles deposit an excess of the co-reactant's metal, with solid C favoured; a dose converts or removes nearly all of the main solid within reach, so the amounts may depend on that assumed depth; the co-reactant by itself, from the clean face, goes on depositing its own metal", "625 to 650 °C": "the cycles deposit an excess of the co-reactant's metal, with solid C favoured; the co-reactant by itself, from the clean face, goes on depositing its own metal"}, "°C": [100, 150, 200, 250, 300, 350, 400], "Ti in a cycle": [0.0097, 0.087, 0.11, 0.18, 0.28, 0.97, 0.078], "Al in a cycle": [0, 0, 0.04, 0.074, 0.38, 2.8, 0.25], "Ti from the precursor alone": [0, 0, -0.011, -0.039, "etches all within reach", "etches all within reach", "etches all within reach"], "atoms from Al(C2H5)3 alone, in one dose after a long exposure of the clean face": [0, 0, 0, 0, 0.075, 0.87, 6.9], "still_changing_in_the_last_cycle": "50 to 75 °C", "earlier_cycles_that_did_grow_where_the_last_doesn't,_if_ten_or_more": {"50 °C": 76, "75 °C": 32, "100 °C": 15, "125 °C": 17, "150 °C": 13}, "at_225_°C_where_the_cycles_give_no_growth": {"left_on_each_nm2": {"C*": 12, "C2*": 0.085, "Al(C2H5)*": 0.059}, "most_limiting_step": "C2H5* → CH3CH* + H*, in the dose and purge of Al(C2H5)3. Its barrier on the bare face is 1.03 eV. Made ten times faster both ways, it raises the growth a few cycles later from 0.14 to 0.59, the most of 11 tried that pile up no residue. Over the last 20 of 200 more cycles the mean growth is 0.59 with that haste, and 0.14 without."}}, "r²SCAN+rVV10": {"outcomes": {"50 to 225 °C": "no growth of Al3Ti, with solid TiC favoured", "250 °C": "etching, with solid TiC favoured", "275 to 300 °C": "etching, with solid TiC favoured; a dose converts or removes nearly all of the main solid within reach, so the amounts may depend on that assumed depth", "325 to 400 °C": "etching, with solid C favoured; a dose converts or removes nearly all of the main solid within reach, so the amounts may depend on that assumed depth; the co-reactant by itself, from the clean face, goes on depositing its own metal", "425 °C": "no growth of Al3Ti, with solid C favoured; a dose converts or removes nearly all of the main solid within reach, so the amounts may depend on that assumed depth; the co-reactant by itself, from the clean face, goes on depositing its own metal", "450 to 600 °C": "the cycles deposit an excess of the co-reactant's metal, with solid C favoured; a dose converts or removes nearly all of the main solid within reach, so the amounts may depend on that assumed depth; the co-reactant by itself, from the clean face, goes on depositing its own metal", "625 to 650 °C": "the cycles deposit an excess of the co-reactant's metal, with solid C favoured; the co-reactant by itself, from the clean face, goes on depositing its own metal"}, "°C": [100, 150, 200, 250, 300, 350, 400], "Ti in a cycle": [0, 0.069, 0.023, -0.46, -2.8, -3.7, -2.8], "Al in a cycle": [0, 0, 0.0087, -1.4, -8.5, -11, -8.3], "Ti from the precursor alone": [0, -0.013, -0.022, "etches all within reach", "etches all within reach", "etches all within reach", "etches all within reach"], "atoms from Al(C2H5)3 alone, in one dose after a long exposure of the clean face": [0, 0, 0, 0, 0.09, 1.1, 7.6], "still_changing_in_the_last_cycle": "50 and 100 °C", "earlier_cycles_that_did_grow_where_the_last_doesn't,_if_ten_or_more": {"75 °C": 11, "100 °C": 53, "125 °C": 10, "150 °C": 11, "175 °C": 16}, "at_225_°C_where_the_cycles_give_no_growth": {"left_on_each_nm2": {"C*": 13, "Al(C2H5)*": 0.32}, "most_limiting_step": "None was confirmed. Making 2 H* → H2* ten times faster both ways raises the growth a few cycles later from -0.043 to 0.34, the most of 13 tried that pile up no residue, but that gain fades. Over the last 20 of 200 more cycles the mean growth is -0.04 with that haste, and -0.043 without. No other step was followed so long."}}, "optB88-vdW": {"outcomes": {"50 to 75 °C": "self-limited growth, off the film's composition, with solid TiC favoured", "100 to 250 °C": "no growth of Al3Ti, with solid TiC favoured", "275 to 350 °C": "etching, with solid TiC favoured", "375 °C": "etching, with solid TiC favoured; a dose converts or removes nearly all of the main solid within reach, so the amounts may depend on that assumed depth", "400 to 500 °C": "etching, with solid C favoured; a dose converts or removes nearly all of the main solid within reach, so the amounts may depend on that assumed depth; the co-reactant by itself, from the clean face, goes on depositing its own metal", "525 to 650 °C": "the cycles deposit an excess of the co-reactant's metal, with solid C favoured; a dose converts or removes nearly all of the main solid within reach, so the amounts may depend on that assumed depth; the co-reactant by itself, from the clean face, goes on depositing its own metal"}, "°C": [100, 150, 200, 250, 300, 350, 400], "Ti in a cycle": [0, 0.012, 0.018, -0.069, -0.47, -1.4, -3.8], "Al in a cycle": [0, -0.012, 0, -0.21, -1.4, -4.1, -11], "Ti from the precursor alone": [0, 0, -0.0059, "etches all within reach", "etches all within reach", "etches all within reach", "etches all within reach"], "atoms from Al(C2H5)3 alone, in one dose after a long exposure of the clean face": [0, 0, 0, 0, 0, 0, 0.24], "earlier_cycles_that_did_grow_where_the_last_doesn't,_if_ten_or_more": {"100 °C": 38, "125 °C": 15, "150 °C": 10}}, "RPBE": {"outcomes": {"50 to 75 °C": "no growth of Al3Ti, with solid TiC favoured", "100 °C": "no growth of Al3Ti, with solid TiH2 favoured", "125 to 175 °C": "etching", "200 to 300 °C": "etching; a dose converts or removes nearly all of the main solid within reach, so the amounts may depend on that assumed depth", "325 to 450 °C": "etching; a dose converts or removes nearly all of the main solid within reach, so the amounts may depend on that assumed depth; the co-reactant by itself, from the clean face, goes on depositing its own metal", "475 to 550 °C": "the cycles deposit an excess of the co-reactant's metal; a dose converts or removes nearly all of the main solid within reach, so the amounts may depend on that assumed depth; the co-reactant by itself, from the clean face, goes on depositing its own metal", "575 to 600 °C": "the cycles deposit an excess of the co-reactant's metal; the co-reactant by itself, from the clean face, goes on depositing its own metal", "625 °C": "the cycles deposit an excess of the co-reactant's metal; a dose converts or removes nearly all of the main solid within reach, so the amounts may depend on that assumed depth; the co-reactant by itself, from the clean face, goes on depositing its own metal", "650 °C": "the cycles deposit an excess of the co-reactant's metal; the co-reactant by itself, from the clean face, goes on depositing its own metal"}, "°C": [100, 150, 200, 250, 300, 350, 400], "Ti in a cycle": [-0.044, -0.23, -1.6, -3.8, -3.8, -3.8, -3.7], "Al in a cycle": [-0.13, -0.7, -4.7, -11, -11, -11, -11], "Ti from the precursor alone": [0.011, "etches all within reach", "etches all within reach", "etches all within reach", "etches all within reach", "etches all within reach", "etches all within reach"], "atoms from Al(C2H5)3 alone, in one dose after a long exposure of the clean face": [0, 0.0095, 0, 0, 0.055, 0.46, 2.9], "still_changing_in_the_last_cycle": "50 to 75 °C", "earlier_cycles_that_did_grow_where_the_last_doesn't,_if_ten_or_more": {"75 °C": 14}, "where_the_layer_swings_from_cycle_to_cycle_so_that_the_last_ones'_mean_is_given": "100 to 125 °C", "at_100_°C_where_the_cycles_give_no_growth": {"left_on_each_nm2": {"C2H5*": 1.7, "TiI2*": 1.5, "TiI*": 0.29}}}, "rev-vdW-DF2, if every adsorbate crowds every other": {"50 °C": "no growth of Al3Ti", "75 to 225 °C": "no growth of Al3Ti, with solid TiC favoured", "250 to 275 °C": "self-limited growth, off the film's composition, with solid TiC favoured", "300 °C": "self-limited growth, with solid TiC favoured; a dose converts or removes nearly all of the main solid within reach, so the amounts may depend on that assumed depth", "325 °C": "growth, with solid TiC favoured; a dose converts or removes nearly all of the main solid within reach, so the amounts may depend on that assumed depth; the co-reactant by itself, from the clean face, goes on depositing its own metal", "350 to 375 °C": "growth, with solid C favoured; a dose converts or removes nearly all of the main solid within reach, so the amounts may depend on that assumed depth; the co-reactant by itself, from the clean face, goes on depositing its own metal", "400 °C": "growth, off the film's composition, with solid C favoured; a dose converts or removes nearly all of the main solid within reach, so the amounts may depend on that assumed depth; the co-reactant by itself, from the clean face, goes on depositing its own metal", "425 to 600 °C": "the cycles deposit an excess of the co-reactant's metal, with solid C favoured; a dose converts or removes nearly all of the main solid within reach, so the amounts may depend on that assumed depth; the co-reactant by itself, from the clean face, goes on depositing its own metal", "625 °C": "the cycles deposit an excess of the co-reactant's metal, with solid C favoured; the co-reactant by itself, from the clean face, goes on depositing its own metal", "650 °C": "the cycles deposit an excess of the co-reactant's metal, with solid C favoured; a dose converts or removes nearly all of the main solid within reach, so the amounts may depend on that assumed depth; the co-reactant by itself, from the clean face, goes on depositing its own metal"}, "rev-vdW-DF2, if a metal atom can join or leave the film with one halogen, as at a kink": {"50 °C": "self-limited growth, off the film's composition, with solid TiC favoured", "75 to 275 °C": "no growth of Al3Ti, with solid TiC favoured", "300 °C": "self-limited growth, off the film's composition, with solid TiC favoured; a dose converts or removes nearly all of the main solid within reach, so the amounts may depend on that assumed depth", "325 to 350 °C": "growth, with solid TiC favoured; a dose converts or removes nearly all of the main solid within reach, so the amounts may depend on that assumed depth; the co-reactant by itself, from the clean face, goes on depositing its own metal", "375 °C": "growth, with solid C favoured; a dose converts or removes nearly all of the main solid within reach, so the amounts may depend on that assumed depth; the co-reactant by itself, from the clean face, goes on depositing its own metal", "400 °C": "no growth of Al3Ti, with solid C favoured; a dose converts or removes nearly all of the main solid within reach, so the amounts may depend on that assumed depth; the co-reactant by itself, from the clean face, goes on depositing its own metal", "425 °C": "etching, with solid C favoured; a dose converts or removes nearly all of the main solid within reach, so the amounts may depend on that assumed depth; the co-reactant by itself, from the clean face, goes on depositing its own metal", "450 to 525 °C": "the cycles deposit an excess of the co-reactant's metal, with solid C favoured; a dose converts or removes nearly all of the main solid within reach, so the amounts may depend on that assumed depth; the co-reactant by itself, from the clean face, goes on depositing its own metal", "550 °C": "the cycles deposit an excess of the co-reactant's metal, with solid C favoured; the co-reactant by itself, from the clean face, goes on depositing its own metal", "575 to 600 °C": "the cycles deposit an excess of the co-reactant's metal, with solid C favoured; a dose converts or removes nearly all of the main solid within reach, so the amounts may depend on that assumed depth; the co-reactant by itself, from the clean face, goes on depositing its own metal", "625 to 650 °C": "the cycles deposit an excess of the co-reactant's metal, with solid C favoured; the co-reactant by itself, from the clean face, goes on depositing its own metal"}}, "one_simulated_cycle": {"about": "Cycle 39 of rev-vdW-DF2's simulation at 275 °C, on each nm². Only the largest amounts are given.", "doses": [{"dose": "TiI4", "gases_given_off_less_taken_up": {"TiI4(g)": -2.3, "TiI3(g)": 2.0, "Al(C2H5)2I(g)": 0.18, "Al(C2H5)I2(g)": 0.044, "AlI3(g)": 0.0075}, "left_after_its_purge": {"C*": 11, "AlI3*": 0.62, "AlI2*": 0.52, "C2*": 0.13}, "change_in_solids": {"TiAl2(s)": -0.48, "Ti3Al(s)": 0.34, "TiAl(s)": -0.23, "Al3Ti(s)": -0.038}}, {"dose": "Al(C2H5)3", "gases_given_off_less_taken_up": {"H2(g)": 5.7, "C2H2(g)": 3.6, "Al(C2H5)3(g)": -3.4, "Al(C2H5)2I(g)": 2.8, "C2H4(g)": 0.47, "Al(C2H5)I2(g)": 0.029}, "left_after_its_purge": {"C*": 11, "Al(C2H5)*": 0.4, "C2*": 0.13}, "change_in_solids": {"TiAl2(s)": 0.5, "TiAl(s)": 0.5, "Ti3Al(s)": -0.34, "Al3Ti(s)": 0.04}}]}, "simulated_window_up_to_400_°C": {"rev-vdW-DF2": "none", "r²SCAN+rVV10": "none", "optB88-vdW": "none", "RPBE": "none", "agreement": "No functional has one.", "rev-vdW-DF2, if every adsorbate crowds every other": "none", "rev-vdW-DF2, if a metal atom can join or leave the film with one halogen, as at a kink": "none", "self-limited growth, without the window's other conditions": {"rev-vdW-DF2": "250 to 300 °C", "r²SCAN+rVV10": "none", "optB88-vdW": "50 to 75 °C", "RPBE": "none"}}}